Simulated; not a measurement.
{"formula": "Be2Te7Cl6", "space_group": "Pnnm", "property": "electric field gradients and quadrupole couplings", "method": {"name": "r²SCAN+rVV10", "program": "dft", "known_error": "In our tests on 74 crystals, 83 quadrupole couplings of various elements lay typically 10% from the measured ones, and within 25% four times in five, though small ones can be far off."}, "notes": ["The gradients are for atoms at rest. Vzz is the tensor's principal value of largest size. A coupling is the size of eQVzz/h, for the isotope's tabulated quadrupole moment Q (Stone, IAEA, INDC(NDS)-0833, 2021). A site's number counts its element's sites in the structure's order.", "Spin–orbit coupling is left out, which can move the gradients at and beside Te. In our tests it moved some heavy elements' by next to nothing, and Bi's in Bi₂Se₃ by over half.", "The remaining notes are on the crystal's structure and ground state.", "The gap in r²SCAN+rVV10 is typically 20 to 30% too narrow, by our tests.", "With spin–orbit coupling a gap in r²SCAN+rVV10 is usually too narrow, so it needn't be nearer the real one than the gap without."], "caution": "Some of these results are doubtful; see the notes after them.", "values": {"sites": {"Be": {"Vzz_1e21_V_per_m2": -0.22, "asymmetry": 0.84, "isotope": "9Be", "quadrupole_coupling_size_MHz": 0.278, "highest_NQR_line_MHz": 0.154}, "Te1": {"Vzz_1e21_V_per_m2": -105, "asymmetry": 0.01}, "Te2": {"Vzz_1e21_V_per_m2": -108, "asymmetry": 0.21}, "Te3": {"Vzz_1e21_V_per_m2": -37.6, "asymmetry": 0.9}, "Cl1": {"Vzz_1e21_V_per_m2": -10.7, "asymmetry": 0.07, "Vzz_axis": "at 86° to its shortest bond (to Be)", "isotope": "35Cl", "quadrupole_coupling_size_MHz": 21.0, "highest_NQR_line_MHz": 10.5}, "Cl2": {"Vzz_1e21_V_per_m2": -7.01, "asymmetry": 0.81, "Vzz_axis": "at 89° to its shortest bond (to Be)", "isotope": "35Cl", "quadrupole_coupling_size_MHz": 13.9, "highest_NQR_line_MHz": 7.66}}}, "structure": {"cell": {"a": 5.427, "b": 9.772, "c": 16.58}, "sites": [["Be", "4e", 0, 0, 0.0803], ["Te", "2c", 0, 0.5, 0], ["Te", "4f", 0, 0.5, 0.2408], ["Te", "8h", 0.1689, 0.1105, 0.3699], ["Cl", "4g", 0.2437, 0.9136, 0], ["Cl", "8h", 0.143, 0.1508, 0.1453]], "relaxed_in": "r²SCAN+rVV10", "starting_structure": "a measured one from the Crystallography Open Database"}, "ground_state": {"method": "r²SCAN+rVV10", "program": "dft", "energy_above_hull_meV_per_atom": 0, "magnetic_order": "none"}, "notes_on_the_results": {"notes": ["By Löwdin's projections, Cl1's p orbital along the axis of Vzz holds 1.90 electrons, and the two across it 1.72 each on average; Cl2's p orbital along the axis of Vzz holds 1.91 electrons, and the two across it 1.78 each on average. These counts move charge from anions to cations, so they compare only between sites with like neighbours, and to about 0.03 electron. In our tests an imbalance of under 0.2 electron followed the gradient poorly.", "Where the asymmetry is near 1, Vzz's sign and axis say little.", "The remaining notes are on the crystal's structure and ground state.", "The ground state's band edges weren't searched for again with spin–orbit coupling, so its gap with that may be too wide."]}, "run_times": {"this_property": ["r²SCAN+rVV10 single point with electric field gradients (30 atoms, 48 k-points): 22 s on 16 vCPUs (AMD EPYC).", "r²SCAN+rVV10 single point (30 atoms, 48 k-points): 34 s on 16 vCPUs (AMD EPYC).", "Together these used 15 vCPU-minutes."]}}